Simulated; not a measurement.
{"title": "GaBr leaving (*N)₂(*NH)GaBr, on bare GaN(10-10) (after 1 HBr)", "sort": "desorption of a product", "process": "chemical etching, by neutral molecules or atoms in a vacuum, with no ions, light or solvent", "equation": "(*N)₂(*NH)GaBr → the surface without it + GaBr(g)", "notation": "A star marks an atom that is bound to the rest of the solid, a dot a dangling bond, and (g) one molecule or atom in the gas.", "surface": "bare GaN(10-10). The surface had already been through *Ga + *N + HBr(g) → *Ga–Br + *N–H. Each earlier step gave the lowest such product that a search found, whatever its barrier.", "series": [{"series": "A surface atom desorbs with its end groups (the earlier steps: 1 × HBr on one cation; what leaves with it: Br)", "what_changes": "the surface and its site", "here": "bare GaN(10-10); Ga"}, {"series": "A surface atom desorbs with its end groups (the surface: bare GaN(10-10); the earlier steps: 1 × HX on one Ga; what leaves with it: X; the atom: Ga)", "what_changes": "the halogen X", "here": "Br"}], "method": {"slab": "The slab was cut from the bulk crystal, with 4 bilayers and a bare, relaxed back. The lowest 2 are held. For this record DFT relaxed all but the 48 held atoms of the slab's 98 (Ga₄₈N₄₈HBr), in a periodic cell of 10.85 by 10.35 Å at 118° (0.99 nm²) that is 25 Å high. The cell's sides and the held atoms' places were set beforehand, with our DFT code, another plane-wave PAW code.", "dft": "Plane-wave PAW DFT in VASP 6.6.1, with a cutoff of 500 eV, the Γ point alone, Gaussian smearing of 0.01 eV and a dipole correction. Each gas is one molecule in a box, at the same cutoff. The PAW datasets are VASP's Br_GW, Ga_d, H_GW and N_GW_new, whose projectors are applied in real space on slabs. Structures were converged on r²SCAN+rVV10's own forces, to 0.03 eV/Å unless a doubt says otherwise, by our optimiser, in which a learned potential only chooses the next point. Each energy is then a single point from a fresh start, with its total moment held at a whole number. Where a closed shell on a slab had orbitals that polarise easily, or a narrow gap, a start with opposed moments was tried too, and a triplet if that won, if the gap was narrow or, in r²SCAN+rVV10, if one atom had filled and empty levels close together. A molecule with a small gap was tried at other total moments. Other methods began from r²SCAN+rVV10's moments, and on a slab kept an open shell's total. The lowest state is given, and that search can miss a lower one. The values in HSE06-D3(BJ), rev-vdW-DF2 and RPBE are such single points on r²SCAN+rVV10's structures, and not those methods' own minima or saddles. RPBE has no dispersion term, so can put a state that dispersion binds, as it does a large adsorbed molecule, far too high. Short launches in RPBE start each run, seed its spins, and print the charges of r²SCAN+rVV10's orbitals, which they then hold still. Their energies and forces, of which VASP can warn, aren't used. HSE06's exact exchange is on VASP's coarser grid (PRECFOCK = Fast), which by an estimate puts about 1% of such cases off by 0.02 to 0.05 eV, or over 10% of a small value.", "search": "Paths were searched with the potential PET-MAD (PET-MAD-S 1.6, learned from r²SCAN without spin), with D3(BJ) added. From 1 choice of reacting atoms it relaxed 95 poses with the bonds half made, tried to climb from 1 of them to saddles, and drove the bonds from 10 other starts, and found 8 paths, repeats included. 4 of the lowest paths were then tried in DFT. The record gives the lowest, preferring those without side reactions. Each saddle has a negative curvature in DFT, and was followed down on both sides. A lower path, or another reaction altogether, may exist. Beside those counts, a second search from 21 new starts, with another learned potential, offered DFT two further paths. The lowest product was also sought by a second search, from new starts.", "zero_point_terms": "They are harmonic, from the vibrations of 14 atoms at and around the reacting bonds, with all the others held. DFT's are from central differences of 0.03 Å, which soften the turning of an X–H, so that a free H₂'s or HF's reads up to about 200i cm⁻¹. "}, "known_errors": ["This sort of step hasn't been checked against measurements. Where 17 saddles from the same search were set against experiments, mostly for small molecules on silicon and metals, r²SCAN+rVV10's energy from the gas was off by 0.38 eV on average (70% of their mean size), and too low in 16. These checks, and any counts of repeated searches, are from calculations in our DFT code, another code. The quickest 26 of 28 steps that were searched afresh in both codes had the same sort of outcome, though in one a search found only a part of the path. Their r²SCAN+rVV10 barriers and other energies differed by a mean 0.018 eV (under 2%), and by at most 0.05 eV but for two reaction energies (0.13 and 0.28 eV), whose searches probably found different products. The other 2 weren't compared.", "In a random 44 steps with a whole barrier, a harder search from another seed moved that by a mean 0.04 eV (3%), and lowered no highest saddle by over 0.05 eV, but in two it found only a barrier 0.3 or 0.5 eV (5 or 48%) higher. Of eight with a partial or stray path, it lowered one by 1.05 eV (75% of those barriers' mean). Of 11 with no barrier, it gave a saddle in one. ", "Energies are electronic ones, extrapolated to no smearing, with no zero-point, thermal or entropy terms and no spin–orbit coupling. They hold for this slab and coverage, and the slab's size wasn't varied for this case.", "A surface that earlier steps prepared may not be in its lowest form. "], "doubts": ["Some of these results are doubtful; see the notes after them."], "reacting_bonds": {"mechanism_searched": "The reacting Ga atom and its Br are drawn away from every atom that holds them. They may rest on others before they desorb.", "site_and_mechanism": "directly", "bonds_to_break": ["Ga85–N79", "Ga85–N81", "Ga85–N91"]}, "outcome": "One saddle was found on the path. The step's largest rise is from the surface before the step to the products apart. The group first moves to another site (Ga85–N92 and Ga85–N95 formed), so the saddles are those of that move, and not of its leaving.", "values": [{"quantity": "barrier, for a move to another site", "definition": "The energy of the saddle less that of the surface before the step.", "eV": {"r²SCAN+rVV10": 3.58, "HSE06-D3(BJ)": 3.76, "rev-vdW-DF2": 3.26, "RPBE": 2.84}, "agreement": "The slab's 3 methods with dispersion span 0.50 eV, or 14% of r²SCAN+rVV10's value.", "zero_point_term_to_add_eV": {"r²SCAN+rVV10": -0.08}}, {"quantity": "reverse barrier, for a move to another site", "definition": "The energy of the saddle less that of the path's end.", "eV": {"r²SCAN+rVV10": 0.1, "HSE06-D3(BJ)": 0.11, "rev-vdW-DF2": 0.1, "RPBE": 0.16}, "agreement": "The slab's 3 methods with dispersion span 0.01 eV.", "zero_point_term_to_add_eV": {"r²SCAN+rVV10": -0.02}}, {"quantity": "largest rise", "definition": "Each method's own largest rise from one state to a later one, between the reactants and the products, among the states that it calculated. In r²SCAN+rVV10 it's from the surface before the step to the products apart.", "eV": {"r²SCAN+rVV10": 6.65, "HSE06-D3(BJ)": 7.25, "rev-vdW-DF2": 5.95, "RPBE": 4.88}, "agreement": "The slab's 3 methods with dispersion span 1.30 eV, or 20% of r²SCAN+rVV10's value.", "zero_point_term_to_add_eV": {"r²SCAN+rVV10": -0.11}}, {"quantity": "reaction energy", "definition": "The energy of the products apart less that of the surface before the step. It's negative where the step releases energy. The surface after is the lowest of 2 relaxed forms.", "eV": {"r²SCAN+rVV10": 6.65, "HSE06-D3(BJ)": 7.25, "rev-vdW-DF2": 5.95, "RPBE": 4.88}, "agreement": "The slab's 3 methods with dispersion agree on the sign, and span 1.30 eV, or 20% of r²SCAN+rVV10's value. RPBE, without dispersion, has the same sign as r²SCAN+rVV10.", "zero_point_term_to_add_eV": {"r²SCAN+rVV10": -0.11}}, {"quantity": "reaction energy before anything leaves, for a move to another site", "definition": "The energy of the path's end less that of the surface before the step.", "eV": {"r²SCAN+rVV10": 3.48, "HSE06-D3(BJ)": 3.65, "rev-vdW-DF2": 3.16, "RPBE": 2.67}, "agreement": "The slab's 3 methods with dispersion agree on the sign, and span 0.49 eV, or 14% of r²SCAN+rVV10's value. RPBE, without dispersion, has the same sign as r²SCAN+rVV10.", "zero_point_term_to_add_eV": {"r²SCAN+rVV10": -0.06}}, {"quantity": "desorption energy of what leaves", "definition": "The energy of the products apart less that of the path's end. It includes the surface's relaxation afterwards, and no barrier to it was searched for.", "eV": {"r²SCAN+rVV10": 3.17, "HSE06-D3(BJ)": 3.6, "rev-vdW-DF2": 2.79, "RPBE": 2.21}, "agreement": "The slab's 3 methods with dispersion agree on the sign, and span 0.81 eV, or 26% of r²SCAN+rVV10's value. RPBE, without dispersion, has the same sign as r²SCAN+rVV10.", "zero_point_term_to_add_eV": {"r²SCAN+rVV10": -0.05}}], "notes": ["Where two minima follow each other on the path, the saddle between them wasn't located. They can differ in conformation or in bonding.", "A separate search over sites and conformers found no product of this equation alone that lies more than 0.05 eV below this path's.", "No rate is given, since the barrier or the vibrations that were calculated don't support one."], "states": {"about": "All of these are r²SCAN+rVV10's, unless a key names another method. An atom's number is its place in the cell, and a bonded neighbour is any atom within about 1.3 times the sum of the covalent radii, which at a saddle can be a mere contact. Energies count from the surface before the step, with any arriving gas far away. An imaginary wavenumber is from DFT's curvature along a direction that the optimiser's model gave, so its size is roughly a lower limit. Stiff vibrations are the harmonic ones above 1300 cm⁻¹, of the atoms around the reacting bonds alone. An atom's moment is that within its Voronoi cell. A slab's gap and edges are those of the whole thin slab at its k-points, surface states and underside included, so they aren't the material's own. Where a molecule has no bound empty level, its LUMO is a state of its box. The dipole is the whole cell's, and is positive where its positive end is on top. Bader's charges are from VASP's smooth valence density, in basins that critic2 found, and in tests lay up to 0.23 e from those of our DFT code (about 6% of Si's, and 10% of H's). ", "in_order": [{"state": "the surface before the step", "is": "a minimum", "energy_eV": 0.0, "lengths_Å": {"Ga85–N79": 1.94, "Ga85–N81": 1.94, "Ga85–N91": 1.96}, "stiff_vibrations_per_cm": [3428], "bonded_neighbours_Å": {"N79": "Ga90 1.89, Ga85 1.94, Ga73 1.95, Ga61 1.97", "N81": "Ga87 1.89, Ga85 1.94, Ga75 1.95, Ga63 1.97", "Ga85": "N79 1.94, N81 1.94, N91 1.96, Br97 2.32", "N91": "H98 1.02, Ga76 1.94, Ga74 1.94, Ga85 1.96"}, "bader_charges_e": {"N79": -1.59, "N81": -1.59, "Ga85": 1.58, "N91": -1.52}, "gap_eV": {"r²SCAN+rVV10": 1.99, "HSE06-D3(BJ)": 2.9}, "band_edges_from_the_vacuum_eV": {"r²SCAN+rVV10": {"highest_filled": -6.33, "lowest_empty": -4.34}, "HSE06-D3(BJ)": {"highest_filled": -6.81, "lowest_empty": -3.91}}, "dipole_e_Å": -0.25}, {"state": "the path's start", "is": "a minimum", "energy_eV": 0.0, "lengths_Å": {"Ga85–N79": 1.94, "Ga85–N81": 1.94, "Ga85–N91": 1.96}}, {"state": "intermediate 1", "is": "a minimum", "energy_eV": 1.56, "lengths_Å": {"Ga85–N79": 1.93, "Ga85–N81": 1.93, "Ga85–N91": 3.84}, "other_bonds_since_the_reactants": "Ga85–N92 and Ga86–N91 formed"}, {"state": "the saddle", "is": "a saddle", "energy_eV": 3.58, "lengths_Å": {"Ga85–N79": 2.39, "Ga85–N81": 3.94, "Ga85–N91": 5.41}, "stiff_vibrations_per_cm": [3473], "bonded_neighbours_Å": {"N79": "Ga90 1.87, Ga73 1.91, Ga61 2.00, Ga85 2.39", "N81": "Ga87 1.83, Ga75 1.88, Ga63 1.90", "Ga85": "N92 1.94, N95 2.05, N79 2.39, Br97 2.26", "N91": "H98 1.02, Ga74 1.94, Ga76 1.95, Ga86 2.15"}, "bader_charges_e": {"N79": -1.56, "N81": -1.54, "Ga85": 1.47, "N91": -1.48}, "gap_eV": {"r²SCAN+rVV10": 1.62, "HSE06-D3(BJ)": 2.52}, "dipole_e_Å": 0.13, "other_bonds_since_the_reactants": "Ga85–N92, Ga85–N95 and Ga86–N91 formed"}, {"state": "the path's end", "is": "a minimum", "energy_eV": 3.48, "lengths_Å": {"Ga85–N79": 3.22, "Ga85–N81": 4.45, "Ga85–N91": 4.88}, "stiff_vibrations_per_cm": [3480], "bonded_neighbours_Å": {"N79": "Ga90 1.84, Ga73 1.85, Ga61 1.92", "N81": "Ga87 1.83, Ga75 1.88, Ga63 1.90", "Ga85": "N92 1.90, N95 1.95, Br97 2.25", "N91": "H98 1.02, Ga74 1.95, Ga76 1.95, Ga86 2.12"}, "bader_charges_e": {"N79": -1.54, "N81": -1.53, "Ga85": 1.44, "N91": -1.48}, "gap_eV": {"r²SCAN+rVV10": 1.52, "HSE06-D3(BJ)": 2.4}, "dipole_e_Å": 0.21, "other_bonds_since_the_reactants": "Ga85–N92, Ga85–N95 and Ga86–N91 formed"}, {"state": "the surface after the step", "is": "a minimum", "stiff_vibrations_per_cm": [3486], "bonded_neighbours_Å": {"N79": "Ga90 1.86, Ga73 1.89, Ga61 1.93", "N81": "Ga87 1.86, Ga75 1.90, Ga63 1.93", "N91": "H98 1.02, Ga74 1.96, Ga76 1.96, Ga86 2.07"}, "bader_charges_e": {"N79": -1.39, "N81": -1.38, "N91": -1.48}, "moments_muB": {"cell": 2.0, "N92": 0.89, "N81": 0.39, "N79": 0.37}, "gap_eV": {"r²SCAN+rVV10": 0.5, "HSE06-D3(BJ)": 1.06}, "band_edges_from_the_vacuum_eV": {"r²SCAN+rVV10": {"highest_filled": -5.53, "lowest_empty": -5.03}, "HSE06-D3(BJ)": {"highest_filled": -5.8, "lowest_empty": -4.75}}, "dipole_e_Å": 0.19, "other_bonds_since_the_reactants": "Ga86–N91 formed"}, {"state": "the leaving gas", "is": "a molecule of GaBr", "bonded_neighbours_Å": {"Ga85": "Br97 2.36"}, "bader_charges_e": {"Ga85": 0.59}, "homo_lumo_gap_eV": {"r²SCAN+rVV10": 4.37, "HSE06-D3(BJ)": 4.85}}]}, "structures": {"about": "Positions in Å of the reacting groups and the atoms that hold them, with the vacuum along +z. The minima and saddles are r²SCAN+rVV10's. The slab is periodic in its plane, so two bonded atoms may be printed a cell apart.", "the path's start": "Ga61 -3.69 6.83 12.38; Ga63 -0.93 8.33 12.38; Ga73 -2.48 4.55 14.34; Ga74 -4.97 9.06 14.28; Ga75 0.33 6.07 14.34; Ga76 -2.10 10.62 14.27; N79 -3.39 6.27 14.25; N81 -0.62 7.77 14.25; Ga85 -2.30 7.57 15.20; Ga86 0.08 3.18 14.84; Ga87 0.40 9.22 14.90; Ga90 -5.16 6.20 14.90; N91 1.70 0.19 15.10; N92 -0.77 4.75 15.10; N95 -3.57 3.24 15.14; Br97 -2.09 7.15 17.47; H98 1.57 0.44 16.09", "the saddle": "Ga61 -3.65 6.84 12.49; Ga63 -0.94 8.33 12.48; Ga73 -2.45 4.44 13.89; Ga74 -5.00 9.12 14.34; Ga75 0.24 6.11 14.40; Ga76 -2.13 10.69 14.36; N79 -3.37 6.06 14.31; N81 -0.62 7.77 14.27; Ga85 -2.48 4.87 16.18; Ga86 0.22 2.87 15.00; Ga87 0.33 9.19 14.90; Ga90 -5.14 6.21 14.89; N91 1.24 1.01 15.38; N92 -0.85 4.58 15.17; N95 -3.48 3.35 15.23; Br97 -3.16 5.74 18.14; H98 1.48 0.55 16.26", "the path's end": "Ga61 -3.68 6.85 12.43; Ga63 -0.94 8.30 12.48; Ga73 -2.45 4.59 14.01; Ga74 -4.98 9.08 14.31; Ga75 0.28 6.09 14.42; Ga76 -2.10 10.67 14.35; N79 -3.40 6.17 14.20; N81 -0.60 7.74 14.26; Ga85 -2.20 4.22 16.46; Ga86 0.28 2.81 14.97; Ga87 0.35 9.17 14.90; Ga90 -5.11 6.22 14.87; N91 1.27 0.98 15.35; N92 -0.79 4.50 15.23; N95 -3.44 3.30 15.26; Br97 -2.55 4.62 18.64; H98 1.50 0.53 16.23"}, "notes_on_the_results": {"doubts": ["Ga85–N91 parted between the path's start and intermediate 1, where no saddle was located, so the saddles given are those of other parts of the step.", "Intermediate 1 lies 1.56 eV above the path's start. No path up to it was converged, so a higher saddle may lie there.", "The total spin changes between the path's end and the products apart. The crossing between the spin states wasn't calculated, and may lie higher or slow the step."]}, "run_times": ["search for the lowest product with the learned potential PET-MAD and D3(BJ), 2 runs (98 atoms): 158 to 213 s each on 16 vCPUs (AMD EPYC, Intel Xeon).", "r²SCAN+rVV10 relaxation in VASP, with the learned potential PET-MAD choosing the steps, 3 runs (96 to 98 atoms): 570 to 1,180 s each on 16 vCPUs (AMD EPYC).", "r²SCAN+rVV10 single point in VASP, after a rough start in RPBE, 15 runs (96 to 98 atoms): 260 to 8,778 s each on 32 vCPUs (AMD EPYC, Intel Xeon).", "r²SCAN+rVV10 relaxation of a molecule in VASP, with the learned potential PET-MAD choosing the steps, 2 runs (2 atoms): 61 to 113 s each on 8 vCPUs (AMD EPYC).", "r²SCAN+rVV10 single point of a molecule in VASP, after a rough start in RPBE, 2 runs (2 atoms): 95 to 148 s each on 8 vCPUs (AMD EPYC).", "relaxations with the learned potential PET-MAD and D3(BJ) (98 atoms): 108 s on 8 vCPUs (AMD EPYC).", "search for the step's paths with the learned potential PET-MAD and D3(BJ) (98 atoms): 1,941 s on 16 vCPUs (AMD EPYC).", "starts for a second search with the learned potential PET-MAD and D3(BJ) (98 atoms): 158 s on 8 vCPUs (AMD EPYC).", "searches for saddles and their ends with a learned potential, and not DFT (98 atoms): 93 s on one shared H100.", "single points on a second search's paths with the learned potential PET-MAD and D3(BJ) (98 atoms): 49 s on 4 vCPUs (Intel Xeon).", "r²SCAN+rVV10 relaxation in VASP, with the learned potential PET-MAD choosing the steps, 7 runs (96 to 98 atoms): 740 to 1,535 s each on 32 vCPUs (AMD EPYC).", "r²SCAN+rVV10 search for saddles and their ends in VASP, with the learned potential PET-MAD choosing the steps (98 atoms): 10,930 s on 32 vCPUs (AMD EPYC).", "first guesses at the step's saddles with the learned potential PET-MAD and D3(BJ) (98 atoms): 99 s on 16 vCPUs (Intel Xeon).", "relaxations with a learned potential, and not DFT (96 atoms): 13 s on one shared H100.", "checks of the proposed structures with the learned potential PET-MAD and D3(BJ) (98 atoms): 24 s on 8 vCPUs (Intel Xeon).", "rev-vdW-DF2 single point of a molecule in VASP, after a rough start in RPBE (2 atoms): 174 s on 8 vCPUs (AMD EPYC).", "RPBE single point of a molecule in VASP, after a rough start in RPBE (2 atoms): 100 s on 8 vCPUs (AMD EPYC).", "HSE06-D3(BJ) single point of a molecule in VASP, after a rough start in RPBE (2 atoms): 44 s on 8 vCPUs (AMD EPYC).", "rev-vdW-DF2 single point in VASP, after a rough start in RPBE, 4 runs (96 to 98 atoms): 246 to 743 s each on 16 vCPUs (AMD EPYC).", "RPBE single point in VASP, after a rough start in RPBE, 4 runs (96 to 98 atoms): 216 to 370 s each on 16 vCPUs (AMD EPYC, Intel Xeon).", "HSE06-D3(BJ) single point in VASP, after a rough start in RPBE, 4 runs (96 to 98 atoms): 531 to 7,696 s each on 32 vCPUs (AMD EPYC, Intel Xeon).", "r²SCAN+rVV10 force constants by finite differences in VASP, 4 runs (96 to 98 atoms): 7,463 to 9,493 s each on 32 vCPUs (AMD EPYC, Intel Xeon).", "r²SCAN+rVV10 force constants by finite differences in VASP (2 atoms): 510 s on 8 vCPUs (AMD EPYC)."]}